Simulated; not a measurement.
{"formula": "Fe4O5F3", "space_group": "Pc", "property": "effective masses", "method": {"name": "r²SCAN+U without spin–orbit coupling or phonons, as the bare bands' conductivity masses, averaged over each edge's carriers at 300 K", "program": "The DFT code and BoltzTraP2 26.3.1"}, "notes": ["A carrier's mass is the harmonic mean over directions.", "The distance to the next band is the least at one k-point, among the states within 0.1 eV of the edge.", "The moments are held in their order, which a real crystal may have lost at 300 K. Another order, even of nearly the same energy, can halve or double a heavy mass.", "Values are capped at 50 mₑ. A heavier mass is only rough, and the interpolation's noise can make it far too light.", "These masses can depend strongly on the U, and with the same U two codes differed by a quarter in one of our tests. Real carriers in such a crystal may hop as small polarons, which are left out.", "The remaining notes are on the crystal's structure and ground state.", "In our tests on oxides, the gap in r²SCAN with a U missed measured ones by 0.5 eV on average, and was about as often too wide as too narrow.", "r²SCAN+U can choose the wrong magnetic order, or give one to a crystal that really has none."], "caution": "Some of these results are doubtful; see the notes after them.", "structure": {"cell": {"a": 5.516, "b": 4.59, "c": 10.162, "beta": 95.41}, "sites": [["Fe", "2a", 0, 0.1961, 0], ["Fe", "2a", 0.2422, 0.26, 0.7619], ["Fe", "2a", 0.4845, 0.2761, 0.5219], ["Fe", "2a", 0.7356, 0.2214, 0.2438], ["O", "2a", 0.2232, 0.0657, 0.5972], ["O", "2a", 0.2629, 0.435, 0.9264], ["O", "2a", 0.4987, 0.4598, 0.6936], ["O", "2a", 0.7173, 0.0453, 0.0783], ["O", "2a", 0.9842, 0.0403, 0.8255], ["F", "2a", -0.0029, 0.4566, 0.1727], ["F", "2a", 0.4778, 0.0541, 0.3424], ["F", "2a", 0.7702, 0.4508, 0.429]], "relaxed_in": "r²SCAN+U (U = 2.5 eV on Fe)", "starting_structure": "a calculated one from the Materials Project"}, "values": {"electron_mass_mₑ": 12, "electron_masses_by_direction_mₑ": {"along c": 7.9, "along b": 8.5, "normal to the bc plane": "over 50"}, "electron_density_of_states_mass_mₑ": 12, "effective_density_of_conduction_states_at_300_K_per_cm3": 1e+21, "distance_to_the_next_conduction_band_of_its_spin_eV": 0.0, "hole_mass_mₑ": 7.8, "hole_masses_by_direction_mₑ": {"at 20° from a": 4.3, "along b": 13, "at 4° from [101]": 13}, "hole_density_of_states_mass_mₑ": 10, "effective_density_of_valence_states_at_300_K_per_cm3": 8.4e+20, "distance_to_the_next_valence_band_of_its_spin_eV": 0.0}, "ground_state": {"method": "r²SCAN+U", "program": "dft", "energy_above_hull_meV_per_atom": 71, "magnetic_order": "antiferromagnetic"}, "notes_on_the_results": {"notes": ["Electrons: 7.88 mₑ along c, 8.46 along b and 240 normal to the bc plane, with a harmonic mean of 12.0. Their density-of-states mass, with all bands and valleys, is 11.6 mₑ. At the edge's own wavevector, the next band of its spin lies 0.13 eV higher. Among the states within 0.1 eV of the edge, that vertical distance falls to zero.", "The gap of these bands, 1.09 eV, is well under HSE06's, 2.09, but HSE06 can overstate the gaps of such compounds, so either may be the nearer.", "The magnetic cell is twice as large as the crystal's primitive cell. That folds the bands, so the next band can be the same one, brought from another wavevector.", "The remaining notes are on the crystal's structure and ground state.", "Another structure of this formula, one from the Materials Project in space group Amm2, lies 5 meV per atom below the crystal."], "on_the_method": {"known_error": "We have no test on magnets or on bands as narrow as its electrons' and holes', whose masses depend strongly on the functional and the U, and whose real carriers often hop as small polarons."}}, "run_times": {"this_property": ["r²SCAN+U single point with band energies, 8 runs (48 atoms, 84 k-points, spin-polarised): from 67 s (bands at 2 k-points) to 9.9 min (bands at 259 k-points) on 16 vCPUs (Intel Xeon), summing to 47 min.", "BoltzTraP2, band interpolation and Boltzmann transport (48 atoms, 20 bands, 505 irreducible k-points): 8 s on 4 vCPUs (AMD EPYC).", "Together these used 13 vCPU-hours."]}}